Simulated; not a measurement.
{"formula": "La3Pd2Sn3", "space_group": "Cmcm", "property": "plasma frequency and Fermi velocity", "method": {"name": "r²SCAN", "program": "The DFT code and BoltzTraP2 26.3.1", "known_error": "In our tests on 28 metals, its plasma frequencies missed the measured ones by 13% in the median and were mostly too high, most of all in the magnets Fe and FeSn, at 1.7 and 2.6 times the measured."}, "notes": ["BoltzTraP2 interpolated the bands from 620 irreducible k-points. The sums over the Fermi surface are at 300 K, without spin–orbit coupling. The plasma frequency is Drude's, unscreened. All electrons are taken to have one mean free path λ, which isn't calculated. Correlations that make electrons heavier are left out."], "structure": {"cell": {"a": 4.721, "b": 11.319, "c": 15.935}, "sites": [["La", "4c", 0, 0.1329, 0.25], ["La", "8f", 0, 0.4058, 0.1072], ["Pd", "8f", 0, 0.3027, 0.6033], ["Sn", "4c", 0, 0.8362, 0.25], ["Sn", "8f", 0, 0.1202, 0.038]], "relaxed_in": "r²SCAN", "starting_structure": "a calculated one from the Alexandria database"}, "values": {"plasma_frequency_eV": 2.25, "rms_fermi_velocity_1e5_m_per_s": 3.63, "resistivity_times_mean_free_path_1e-16_ohm_m2": 38.0, "lowest_plasma_frequency_eV": 1.62, "highest_plasma_frequency_eV": 2.74, "resistivity_times_mean_free_path_along_best_axis_1e-16_ohm_m2": 28.6, "resistivity_times_mean_free_path_along_worst_axis_1e-16_ohm_m2": 68.3}, "ground_state": {"method": "r²SCAN", "program": "dft", "energy_above_hull_meV_per_atom": 9, "magnetic_order": "none"}, "notes_on_the_results": {"notes": ["The plasma frequency is 2.74 eV along a, 2.23 along b and 1.62 along c, with a root mean square of 2.25. On their own k-mesh, these sums have 0.39 states per eV and atom at the Fermi level.", "The resistivity times λ is 28.6 × 10⁻¹⁶ Ω m² along a, 34.1 along b and 68.3 along c, with a harmonic mean of 38.0."]}, "run_times": {"this_property": ["r²SCAN single point with band energies, 7 runs (16 atoms, 120 k-points): from 16 s (bands at 42 k-points) to 87 s (bands at 320 k-points) on 16 vCPUs (AMD EPYC), summing to 6.8 min.", "BoltzTraP2, band interpolation and Boltzmann transport, 4 runs (16 atoms, 9 bands): from 3 s (42 irreducible k-points) to 4 s (620 irreducible k-points) on 4 vCPUs, summing to 14 s.", "Together these used 1.8 vCPU-hours."]}}